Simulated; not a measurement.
{"formula": "Sr2IrZn", "space_group": "R3m", "property": "electric field gradients and quadrupole couplings", "method": {"name": "r²SCAN+rVV10", "program": "dft", "known_error": "These runs use's own PAW data, which differ from the ground state's."}, "notes": ["The gradients are for atoms at rest. Vzz is the tensor's principal value of largest size. A coupling is the size of eQVzz/h, for the isotope's tabulated quadrupole moment Q (Stone, IAEA, INDC(NDS)-0833, 2021). A site's number counts its element's sites in the structure's order.", "Spin–orbit coupling is left out, which can move the gradients at and beside Ir. In our tests it moved some heavy elements' by next to nothing, and Bi's in Bi₂Se₃ by over half."], "caution": "Some of these results are doubtful; see the notes after them.", "values": {"sites": {"Sr1": {"Vzz_1e21_V_per_m2": -1.12, "asymmetry": 0.0, "isotope": "87Sr", "quadrupole_coupling_size_MHz": 8.23, "highest_NQR_line_MHz": 1.37}, "Sr2": {"Vzz_1e21_V_per_m2": -1.19, "asymmetry": 0.0, "isotope": "87Sr", "quadrupole_coupling_size_MHz": 8.74, "highest_NQR_line_MHz": 1.46}, "Ir": {"Vzz_1e21_V_per_m2": 13.9, "asymmetry": 0.0, "Vzz_axis": "along c", "isotope": "191Ir", "quadrupole_coupling_size_MHz": 274, "highest_NQR_line_MHz": 137}, "Zn": {"Vzz_1e21_V_per_m2": 9.14, "asymmetry": 0.0, "isotope": "67Zn", "quadrupole_coupling_size_MHz": 27.0, "highest_NQR_line_MHz": 8.09}}}, "structure": {"cell": {"a": 4.321, "c": 23.703}, "sites": [["Sr", "3a", 0, 0, 0], ["Sr", "3a", 0, 0, 0.1671], ["Ir", "3a", 0, 0, 0.4168], ["Zn", "3a", 0, 0, 0.7503]], "relaxed_in": "r²SCAN+rVV10", "starting_structure": "a calculated one from the Open Quantum Materials Database"}, "ground_state": {"method": "r²SCAN+rVV10", "program": "dft", "energy_above_hull_meV_per_atom": 0, "magnetic_order": "none", "kind_of_order_is_decided_in_this_method": false}, "notes_on_the_results": {"notes": ["By Löwdin's projections in the DFT code, Ir's d orbitals hold 8.48 electrons, and dxy + dx²−y² − (dxz + dyz)/2 − dz² is −0.06, with z along the axis of Vzz. These counts move charge from anions to cations, so they compare only between sites with like neighbours, and to about 0.03 electron. A positive imbalance makes Vzz more positive, but uneven p orbitals, which aren't counted, often outweigh it.", "The gradient at Ir is less sure than the known error says.", "At Sr1, Sr2 and Zn, a coarser mesh of k-points may change the gradient by up to a quarter, or by 0.04 × 10²¹ V/m² where it is small."]}, "run_times": {"this_property": ["r²SCAN+rVV10 single point with electric field gradients (4 atoms, 8,788 k-points): 4.6 min on 4 vCPUs (Intel Xeon).", "r²SCAN+rVV10 single point with electric field gradients on a coarser k-mesh as a check (4 atoms, 3,200 k-points): 2.3 min on 4 vCPUs (Intel Xeon).", "r²SCAN+rVV10 single point (4 atoms, 2,025 k-points): 34 s on 4 vCPUs (AMD EPYC).", "Together these used 30 vCPU-minutes."]}}